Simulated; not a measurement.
{"formula": "Ba5Sr", "space_group": "Cmmm", "property": "magnetic ground state among collinear orders", "method": {"name": "r²SCAN", "program": "dft", "known_error": "On metals with no moment on V to Ni or in an f shell in our tests, it told rightly whether a magnet has a net moment or is an antiferromagnet in 4 of 7, gave moments to 7 of 18 that have no magnetic order, and made weak magnets' moments several times too large. Its competing phases and elements may have used any of our builds. Put on one zero, their energies agreed within 0.13 meV per atom in nine of ten, but about one magnetic run in fifty ended in another state."}, "notes": ["The moments are spins alone, and a site's is that within a sphere whose radius is about 0.4 of its atom's shortest bond.", "A label such as Ba1 counts that element's sites, in the structure's order."], "caution": "Some of these results are doubtful; see the notes after them.", "structure": {"cell": {"a": 7.202, "b": 21.827, "c": 4.945}, "sites": [["Ba", "2a", 0, 0, 0], ["Ba", "4i", 0, 0.3373, 0], ["Ba", "4j", 0, 0.1681, 0.5], ["Sr", "2c", 0.5, 0, 0.5]], "relaxed_in": "r²SCAN", "starting_structure": "a calculated one from the Alexandria database"}, "values": {"magnetic_order": "antiferromagnetic", "kind_of_order_is_decided_in_this_method": false, "net_moment_μB_per_formula_unit": 0.0}, "ground_state": {"method": "r²SCAN", "program": "dft", "energy_above_hull_meV_per_atom": 4}, "notes_on_the_results": {"notes": ["By their coarse meshes of k-points, the list's energies can be several meV off.", "The magnetic order is undecided, since the runs disagree on how the lowest states rank. One of them has a net moment of 0.4 μB per formula unit, and the values are for another. Spins are parallel out to 4.95 Å, and opposed in all of the Ba3–Ba3 pairs at 5.07 Å and in all at 7.08 Å. DFT often gives a metal weak moments that the real one lacks, so this one's may not be real.", "This is the lowest state found from 15 collinear starts. The list's distances and energies, per magnetic atom, are from rougher runs with fewer k-points, on one structure close to the final one. The order that ends lowest has none of Ba1–Ba1 at 4.95 Å and all of Ba3–Ba3 at 5.07 Å opposed. With the two compared states relaxed and with the full k-points, this state lies 3.4 meV per magnetic atom below parallel spins. The atoms that count as magnetic here are 2/5 of the Ba.", "In its magnetic order, a distortion strains the crystal by up to 0.9% and shifts atoms by up to 0.06 Å, which is averaged out in the structure that is given."]}}